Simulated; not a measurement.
{"formula": "BaSr2CaTe4", "space_group": "P2/m", "property": "refractive index and optical absorption", "method": {"name": "r²SCAN+rVV10 by independent particles, moved to HSE06's gap, without excitons, local fields, phonons or spin–orbit coupling", "program": "dft", "known_error": "In our tests on 54 crystals with direct gaps over 1.2 eV, it missed the refractive index measured below the gap by 3% on average, while Abbe numbers were about a quarter too high, and absorption near the edge was often only half the measured."}, "notes": ["If p, d or f levels of Te form a band edge, spin–orbit coupling mixes them, which can brighten a weak or forbidden transition, though not one that parity forbids, and can shrink the spread between polarisations.", "The onsets share the error of HSE06's gap. In our tests on 150 semiconductors to which it gave 1 to 4 eV, HSE06 missed the measured gap by 0.3 eV on average, and was up to about 1 eV too narrow in ionic ones.", "The remaining notes are on the crystal's structure and ground state.", "The gap in r²SCAN+rVV10 is typically 20 to 30% too narrow, by our tests.", "With spin–orbit coupling a gap in r²SCAN+rVV10 is usually too narrow, so it needn't be nearer the real one than the gap without."], "caution": "Some of these results are doubtful; see the notes after them.", "values": {"refractive_index_at_long_wavelengths": 2.36, "electronic_permittivity": 5.58, "refractive_index_at_589_nm": 2.55, "birefringence_at_long_wavelengths": 0.004, "birefringence_at_589_nm": 0.009, "abbe_number": null, "onset_of_direct_absorption_at_1_per_μm_eV": 2.93, "onset_above_band_gap_eV": 0.6, "onset_of_direct_absorption_at_10_per_μm_eV": 3.17, "direct_absorption_at_589_nm_per_μm": 0, "efficiency_of_an_ideal_solar_cell_0.5_μm_thick_by_direct_absorption_percent": 5.5}, "structure": {"cell": {"a": 8.187, "b": 4.727, "c": 8.194, "beta": 109.44}, "sites": [["Ba", "1a", 0, 0, 0], ["Sr", "1e", 0.5, 0.5, 0], ["Sr", "1g", 0.5, 0, 0.5], ["Ca", "1f", 0, 0.5, 0.5], ["Te", "2m", 0.2461, 0, 0.7374], ["Te", "2n", 0.2547, 0.5, 0.2632]], "relaxed_in": "r²SCAN+rVV10", "starting_structure": "a calculated one from the Alexandria database"}, "ground_state": {"method": "r²SCAN+rVV10", "program": "dft", "energy_above_hull_meV_per_atom": 29, "magnetic_order": "none"}, "notes_on_the_results": {"notes": ["Every transition is moved up by 0.38 eV, which makes the least direct gap 2.33 eV, as in HSE06. That is also its band gap.", "The transition across r²SCAN+rVV10's least direct gap, at Γ, is weak: its Kane energy 2|p|²/m is 0.12 eV, as a mean over polarisations. That is summed over the 3 transitions within about 0.03 eV of the lowest. The first transition at that point whose mean Kane energy is 1 eV or more lies 0.76 eV higher.", "Direct absorption that is under 1 per μm, but can still matter in a thick piece, begins at the least direct gap of 2.33 eV.", "Some polarisation reaches 1 per μm at 2.90 eV, and at 3.01 eV all of them do, a spread of 0.11 eV. The first polarisation lies at 47° from c and the last at 16° from a, 78° apart.", "Up to 9 eV, the mean ε₂, smoothed, has peaks of 8.9 at 5.7 eV and 8.7 at 6.6 eV.", "The mean index rises by 0.1823 from 656 to 486 nm, for an Abbe number of 8.5, which doesn't count, since the crystal absorbs at or near those wavelengths.", "Sunlight (AM1.5G) offers 8.5 mA/cm² above the band gap of 2.33 eV, of which a film 500 nm thick on a mirror, with no reflection at its front, absorbs 3.0. With only the radiative loss of a perfect absorber with that gap, a film's efficiency would be 5.5%.", "Spin–orbit coupling, which is left out, narrows the least direct gap by 0.30 eV, and may move the onsets by as much. The absorption at 589 nm could then be much stronger. A solar cell's efficiency could be far from this one."]}, "run_times": {"this_property": ["HSE06 single point with band energies (8 atoms, 45 k-points, bands at 4 k-points): 22 s on 16 vCPUs (AMD EPYC).", "r²SCAN+rVV10 single point with independent-particle optics, 2 runs (8 atoms, 54 k-points): 33 s (1 k-point for the optics, 38 empty bands) and 12 min (71 empty bands) on 4 vCPUs (AMD EPYC).", "Together these used 55 vCPU-minutes."]}}